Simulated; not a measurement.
{"series": "Impurities in place of O in the middle of the oxide, in a stack of monoclinic HfO₂(010) between Pt(111) electrodes, by the element", "what_changes": "the element", "about": "These values are gathered from the members' own records, and the series may have further members that aren't given here. A pair of members is compared in the methods that have both. The methods disagree on it if two put it in opposite orders, each by more than any stated margin, and it's otherwise too close to tell if one is within that margin. Signs are counted likewise. A percentage is null where the mean size is within the margin. Agreement between methods doesn't show that they're right.", "quantities": [{"quantity": "the formation energy at the electrode's Fermi level, with atoms from their elements, in eV", "methods_and_checks": ["Plane-wave PAW DFT, with waves that fade out about a cutoff of 510 eV and end at 561, a shifted 2×2×1 k-mesh and 0.2 eV of Gaussian smearing, extrapolated to none. The meta-GGA r²SCAN relaxed all the atoms, and so did the screened hybrid HSE06 for a defect that was put over 3.5 Å into the oxide. The other values, with the meta-GGA LAK's and the GGA PBEsol's, are single points on r²SCAN's structures. Each functional's last run had a search for lower electronic states, and a free spin unless a note says otherwise. A hybrid gives the oxide the widest gap of these, and is the least suited to the metal. Against 10 measured barriers for electrons, in stacks with stoichiometric interfaces, HSE06 was 1.34 eV off on average (42% of their size), mostly too low. That failed our check, as it did no better between like cases than predicting no change. Against 8 measured barriers for electrons, in stacks with oxidised interfaces, HSE06 was 0.80 eV off on average (25% of their size), mostly too low. That failed our check, as it did no better between like cases than predicting no change. A defect's shift of the barrier had the measured sign in 9 of 9 cases in HSE06, as a median over sites, though 7 of those medians were under 0.1 eV. No formation energy or size of a shift was checked. The cell is neutral, so any charge on the defect comes from the electrodes, whose Fermi level sets it. Every value is for this cell's 9.4 × 10¹³ defects per cm², with no correction to a lone defect. Inside the oxide that density favours smaller charges, lowers a positive defect's levels and raises a negative one's. No value has vibrations or temperature. The site lies 9.7 Å from the electrode's outer plane at interface 1, in the monoclinic HfO₂, where O158 had three Hf."], "members": [{"member": "F", "note": "Its charge state is +1 in HSE06, LAK and r²SCAN. With a free spin HSE06 makes a false magnet of this electrode (0.34 μB on its average atom), so its values here have no spin. With a free spin LAK makes a false magnet of this electrode (0.29 μB on its average atom), so its values here have no spin.", "HSE06": -0.51, "LAK": -0.56, "r²SCAN": -0.44}, {"member": "N", "note": "Its charge state is −1 in HSE06, LAK and r²SCAN. With a free spin HSE06 makes a false magnet of this electrode (0.34 μB on its average atom), which its values here include. With a free spin LAK makes a false magnet of this electrode (0.29 μB on its average atom), which its values here include.", "HSE06": 4.62, "LAK": 4.74, "r²SCAN": 4.58}], "agreement": {"margin": 0.05, "all methods": {"on_each_member's_sign": {"agree": 2, "disagree": 0}, "on_each_pair's_order": {"agree": 1, "disagree": 0}}, "LAK against HSE06": {"on_each_member's_sign": {"agree": 2, "disagree": 0}, "on_each_pair's_order": {"agree": 1, "disagree": 0}, "mean_difference": 0.035, "mean_absolute_difference_as_percent_of_the_mean_size": 3.3, "mean_absolute_difference_in_changes_between_members_as_percent_of_their_mean_size": 3.3}, "r²SCAN against HSE06": {"on_each_member's_sign": {"agree": 2, "disagree": 0}, "on_each_pair's_order": {"agree": 1, "disagree": 0}, "mean_difference": 0.015, "mean_absolute_difference_as_percent_of_the_mean_size": 2.1, "mean_absolute_difference_in_changes_between_members_as_percent_of_their_mean_size": 2.1}}}]}